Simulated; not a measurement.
{"formula": "LaAg6In6", "space_group": "Immm", "property": "Bader charges", "method": {"name": "r²SCAN, with Bader's analysis of the density", "program": "our DFT code", "known_error": "In our tests on over 100 crystals, our DFT code's and VASP's mean charges of an element differed by 0.01 e in the median, and by about 0.3 e at most, in perchlorates, where our DFT code's match a calculation with all the electrons."}, "notes": ["Sites are numbered by element in the order of the structure's list, and are given only where an element's atoms differ by 0.05 e or more.", "A Bader charge is not an oxidation state: in a salt it's usually smaller, and in an alloy it also counts how the atoms share the space.", "Our own script averages the atoms' charges, and gives any maximum of the density on a bond between two like atoms of a non-metal or metalloid to those atoms.", "Electrons between the atoms, as in an electride, count as an atom's unless the density has a maximum there."], "values": {"mean_charges_e": {"La": 1.4, "Ag": -0.33, "In": 0.09}, "charges_of_unlike_sites_e": {"In1": 0.04, "In2": 0.14, "In3": 0.1}, "mean_basin_volumes_Å3": {"La": 24.4, "Ag": 19.7, "In": 22.3}}, "structure": {"cell": {"a": 5.801, "b": 9.691, "c": 9.841}, "sites": [["La", "2a", 0, 0, 0], ["Ag", "4h", 0, 0.2696, 0.5], ["Ag", "8k", 0.25, 0.25, 0.25], ["In", "4g", 0, 0.3463, 0], ["In", "4i", 0, 0, 0.3469], ["In", "4j", 0.5, 0, 0.1929]], "relaxed_in": "r²SCAN", "starting_structure": "a calculated one from the Alexandria database"}, "ground_state": {"method": "r²SCAN", "program": "our DFT code", "energy_above_hull_meV_per_atom": 0, "magnetic_order": "none"}, "run_times": {"this_property": ["Our DFT code, r²SCAN single point with Bader charges (13 atoms, 320 k-points): 14 s on 16 vCPUs (AMD EPYC)."]}}